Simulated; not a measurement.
{"series": "Responses to fields and strains: HfO2 with n Mg on cation sites and n anion vacancies, in a cell of 32 formula units, as a (001) film at 0% strain", "what_changes": "the number n", "about": "These values are gathered from the members' own records, and the series may have further members that aren't given here. A pair of members is compared in the methods that have both. The methods disagree on it if two put it in opposite orders, each by more than any stated margin, and it's otherwise too close to tell if one is within that margin. Signs are counted likewise. A percentage is null where the mean size is within the margin. Agreement between methods doesn't show that they're right.", "quantities": [{"quantity": "the polar phase's static permittivity normal to the film", "methods_and_checks": ["DFT, for one domain at 0 K, from structures that the learned potential PET-MAD proposed. Each functional has its own relaxations. Against measurements, the static permittivity of stress-free cells in r²SCAN+rVV10 had errors of −31 to +145% (8 values) in HfO2 and its alloys and −11 to +27% (6 values) in ZrO2 and its alloys."], "members": [{"member": "n = 0 (Hf32O64)", "r²SCAN+rVV10": 21.3, "r²SCAN": 22.0, "PBEsol": 22.2, "LDA": 20.9}, {"member": "n = 1 (Hf31MgO63)", "r²SCAN+rVV10": 21.6, "r²SCAN": 22.3, "PBEsol": 22.5, "LDA": 21.3}, {"member": "n = 2 (Hf30Mg2O62)", "r²SCAN+rVV10": 22.3, "r²SCAN": 22.7, "PBEsol": 23.3, "LDA": 22.5}], "agreement": {"margin": 0.2, "all methods": {"on_each_member's_sign": {"agree": 3, "disagree": 0}, "on_each_pair's_order": {"agree": 3, "disagree": 0}}, "r²SCAN against r²SCAN+rVV10": {"on_each_member's_sign": {"agree": 3, "disagree": 0}, "on_each_pair's_order": {"agree": 3, "disagree": 0}, "mean_difference": 0.6, "mean_absolute_difference_as_percent_of_the_mean_size": 2.8, "mean_absolute_difference_in_changes_between_members_as_percent_of_their_mean_size": 30.0}, "PBEsol against r²SCAN+rVV10": {"on_each_member's_sign": {"agree": 3, "disagree": 0}, "on_each_pair's_order": {"agree": 3, "disagree": 0}, "mean_difference": 0.933, "mean_absolute_difference_as_percent_of_the_mean_size": 4.3, "mean_absolute_difference_in_changes_between_members_as_percent_of_their_mean_size": 10.0}, "LDA against r²SCAN+rVV10": {"on_each_member's_sign": {"agree": 3, "disagree": 0}, "on_each_pair's_order": {"agree": 3, "disagree": 0}, "mean_difference": -0.167, "mean_absolute_difference_as_percent_of_the_mean_size": 1.4, "mean_absolute_difference_in_changes_between_members_as_percent_of_their_mean_size": 60.0}}}, {"quantity": "the polar phase's e33, in C/m²", "methods_and_checks": ["DFT, for one domain at 0 K, from structures that the learned potential PET-MAD proposed. Each functional has its own relaxations. Signs are for an axis along the polarisation, as counted from the fluorite structure. This quantity wasn't checked against measurements in HfO2 or ZrO2."], "members": [{"member": "n = 0 (Hf32O64)", "r²SCAN+rVV10": -1.4, "r²SCAN": -1.28, "PBEsol": -1.34, "LDA": -1.47}, {"member": "n = 1 (Hf31MgO63)", "r²SCAN+rVV10": -1.25, "r²SCAN": -1.15, "PBEsol": -1.2, "LDA": -1.33}, {"member": "n = 2 (Hf30Mg2O62)", "r²SCAN": -0.75, "PBEsol": -0.8, "LDA": -0.9}]}, {"quantity": "the polar phase's d33 with its plane clamped, in pm/V", "methods_and_checks": ["DFT, for one domain at 0 K, from structures that the learned potential PET-MAD proposed. Each functional has its own relaxations. Signs are for an axis along the polarisation, as counted from the fluorite structure. This quantity wasn't checked against measurements in HfO2 or ZrO2."], "members": [{"member": "n = 0 (Hf32O64)", "r²SCAN+rVV10": -3.42, "r²SCAN": -3.11, "PBEsol": -3.42, "LDA": -3.64}, {"member": "n = 1 (Hf31MgO63)", "r²SCAN+rVV10": -3.1, "r²SCAN": -2.87, "PBEsol": -3.11, "LDA": -3.32}, {"member": "n = 2 (Hf30Mg2O62)", "r²SCAN": -1.85, "PBEsol": -2.08, "LDA": -2.22}]}, {"quantity": "the tetragonal phase's static permittivity normal to the film, with its fourfold axis in the film's plane", "methods_and_checks": ["DFT, for one domain at 0 K, from structures that the learned potential PET-MAD proposed. Each functional has its own relaxations. Against measurements, the static permittivity of stress-free cells in r²SCAN+rVV10 had errors of −31 to +145% (8 values) in HfO2 and its alloys and −11 to +27% (6 values) in ZrO2 and its alloys."], "members": [{"member": "n = 0 (Hf32O64)", "r²SCAN+rVV10": 127.6, "r²SCAN": 194.8, "PBEsol": 144.3, "LDA": 93.1}, {"member": "n = 1 (Hf31MgO63)", "note": "In every method the tetragonal cell has distorted with the cell's own period, and only 15 to 48% of the Hf and Zr that could have eight bonds keep them. That can halve its permittivity. The tetragonal phase's atoms moved further after its cell was relaxed, which leaves a stress of 0.4 GPa in r²SCAN+rVV10.", "r²SCAN+rVV10": 46.7, "r²SCAN": 32.8, "PBEsol": 34.2, "LDA": 38.8}, {"member": "n = 2 (Hf30Mg2O62)", "note": "In every method the tetragonal cell has distorted with the cell's own period, and only 53% of the Hf and Zr that could have eight bonds keep them. That can halve its permittivity.", "r²SCAN+rVV10": 35.8, "r²SCAN": 38.0, "PBEsol": 38.6, "LDA": 34.3}], "agreement": {"margin": 0.9, "all methods": {"on_each_member's_sign": {"agree": 3, "disagree": 0}, "on_each_pair's_order": {"agree": 2, "disagree": 1}}, "r²SCAN against r²SCAN+rVV10": {"on_each_member's_sign": {"agree": 3, "disagree": 0}, "on_each_pair's_order": {"agree": 2, "disagree": 1}, "mean_difference": 18.5, "mean_absolute_difference_as_percent_of_the_mean_size": 39.6, "mean_absolute_difference_in_changes_between_members_as_percent_of_their_mean_size": 88.3}, "PBEsol against r²SCAN+rVV10": {"on_each_member's_sign": {"agree": 3, "disagree": 0}, "on_each_pair's_order": {"agree": 2, "disagree": 1}, "mean_difference": 2.33, "mean_absolute_difference_as_percent_of_the_mean_size": 15.2, "mean_absolute_difference_in_changes_between_members_as_percent_of_their_mean_size": 31.8}, "LDA against r²SCAN+rVV10": {"on_each_member's_sign": {"agree": 3, "disagree": 0}, "on_each_pair's_order": {"agree": 3, "disagree": 0}, "mean_difference": -14.6, "mean_absolute_difference_as_percent_of_the_mean_size": 20.9, "mean_absolute_difference_in_changes_between_members_as_percent_of_their_mean_size": 35.9}}}, {"quantity": "the monoclinic phase's static permittivity normal to the film, with its long axis (when stress-free) along the film's normal and its twofold axis in the film's plane", "methods_and_checks": ["DFT, for one domain at 0 K, from structures that the learned potential PET-MAD proposed. Each functional has its own relaxations. Against measurements, the static permittivity of stress-free cells in r²SCAN+rVV10 had errors of −31 to +145% (8 values) in HfO2 and its alloys and −11 to +27% (6 values) in ZrO2 and its alloys."], "members": [{"member": "n = 0 (Hf32O64)", "r²SCAN+rVV10": 14.5, "r²SCAN": 14.9, "PBEsol": 15.2, "LDA": 14.5}, {"member": "n = 1 (Hf31MgO63)", "r²SCAN+rVV10": 14.5, "r²SCAN": 14.9, "PBEsol": 15.2, "LDA": 14.4}, {"member": "n = 2 (Hf30Mg2O62)", "r²SCAN+rVV10": 14.4, "r²SCAN": 14.8, "PBEsol": 15.1, "LDA": 14.4}], "agreement": {"margin": 0.2, "all methods": {"on_each_member's_sign": {"agree": 3, "disagree": 0}, "on_each_pair's_order": {"agree": 0, "disagree": 0, "too_close_to_tell": 3}}, "r²SCAN against r²SCAN+rVV10": {"on_each_member's_sign": {"agree": 3, "disagree": 0}, "on_each_pair's_order": {"agree": 0, "disagree": 0, "too_close_to_tell": 3}, "mean_difference": 0.4, "mean_absolute_difference_as_percent_of_the_mean_size": 2.8, "mean_absolute_difference_in_changes_between_members_as_percent_of_their_mean_size": null}, "PBEsol against r²SCAN+rVV10": {"on_each_member's_sign": {"agree": 3, "disagree": 0}, "on_each_pair's_order": {"agree": 0, "disagree": 0, "too_close_to_tell": 3}, "mean_difference": 0.7, "mean_absolute_difference_as_percent_of_the_mean_size": 4.8, "mean_absolute_difference_in_changes_between_members_as_percent_of_their_mean_size": null}, "LDA against r²SCAN+rVV10": {"on_each_member's_sign": {"agree": 3, "disagree": 0}, "on_each_pair's_order": {"agree": 0, "disagree": 0, "too_close_to_tell": 3}, "mean_difference": -0.0333, "mean_absolute_difference_as_percent_of_the_mean_size": 0.2, "mean_absolute_difference_in_changes_between_members_as_percent_of_their_mean_size": null}}}]}